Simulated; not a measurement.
{"formula": "LaSc5In6", "space_group": "Immm", "property": "relaxed structure and formation energy", "method": {"name": "r²SCAN", "program": "dft", "known_error": "On alloys and other crystals with few anions or none in our tests, it missed measured formation enthalpies by 0.05 eV per atom and volumes by 1.5% on average. Its competing phases and elements may have used any of our builds. Put on one zero, their energies agreed within 0.13 meV per atom in nine of ten, but about one magnetic run in fifty ended in another state."}, "notes": ["A learned potential took the relaxation's first steps, and DFT finished it. No distortion of lower symmetry was looked for, except any that an order of spins or orbitals brings, so the crystal may be unstable against one.", "The hull is built from a list of measured and predicted phases of these elements, in the same method. Most of those were relaxed by a learned potential and then loosely by DFT, which in a few left the potential's cell as it was.", "In our tests the cohesive energies of 22 transition metals missed by 0.4 eV per atom on average, and a compound carries its elements' errors in proportion.", "The states at the Fermi level are averaged over about 0.1 eV.", "A label such as Sc1 counts that element's sites, in the structure's order.", "The formation energy is relative to double hcp La, hcp Sc (ferromagnetic in r²SCAN, unlike the real metal; the moments lower that metal by about 40 meV per Sc atom) and tetragonal In.", "Our list of phases has no other structure of this formula, so none was compared."], "values": {"formation_energy_eV_per_atom": -0.498, "energy_above_hull_meV_per_atom": 75, "cohesive_energy_eV_per_atom": 3.7, "band_gap_eV": 0.0, "states_at_fermi_level_per_eV_per_atom": 0.57, "unenhanced_sommerfeld_coefficient_mJ_per_K2_per_mol_of_atoms": 1.33, "density_g_per_cm3": 6.13, "volume_Å3_per_atom": 23.76, "magnetic_order": "none", "dimensions_of_bonding": 3, "is_polar": false, "nearest_neighbours_Å": {"Sc–In": 3.03, "La–In": 3.25}, "neighbours": {"La": "8 In (4 at 3.25 and 4 at 3.30 Å) and 6 Sc (4 at 3.55 and 2 at 3.59 Å)", "Sc1": "8 In (4 at 3.03 and 4 at 3.19 Å), 2 La at 3.59 Å and 4 Sc at 3.66 Å", "Sc2": "8 In (2 at 3.06, 2 at 3.07 and 4 at 3.08 Å) and 6 Sc (2 at 3.59, 2 at 3.66 and 2 at 3.70 Å)", "Sc3": "8 In (2 at 3.08, 2 at 3.16 and 4 at 3.20 Å), 2 La at 3.55 Å and 2 Sc at 3.59 Å", "In1": "6 Sc (2 at 3.03, 2 at 3.06 and 2 at 3.16 Å), 1 In at 3.21 Å and 2 La at 3.25 Å", "In2": "7 Sc at 3.07 to 3.20 Å, 1 La at 3.30 Å and 3 In (1 at 3.40 and 2 at 3.47 Å)"}, "lowest_mixture_of_other_formulas": [{"formula": "ScIn", "space_group": "P4/mmm", "share_of_atoms": 0.833, "formation_energy_eV_per_atom": -0.556, "structure_is_from": "the Materials Project"}, {"formula": "LaIn", "space_group": "I4/mmm", "share_of_atoms": 0.167, "formation_energy_eV_per_atom": -0.66, "structure_is_from": "our own calculations"}], "energy_above_that_mixture_meV_per_atom": 75}, "structure": {"cell": {"a": 5.141, "b": 7.181, "c": 15.442}, "sites": [["La", "2a", 0, 0, 0], ["Sc", "2d", 0.5, 0, 0.5], ["Sc", "4i", 0, 0, 0.3315], ["Sc", "4j", 0.5, 0, 0.1589], ["In", "4h", 0, 0.2233, 0.5], ["In", "8l", 0, 0.2632, 0.1749]], "relaxed_in": "r²SCAN", "before_relaxation": {"source": "a calculated one from the Alexandria database", "space_group": "Immm", "cell": {"a": 5.161, "b": 7.196, "c": 15.489}, "sites": [["La", "2a", 0, 0, 0], ["Sc", "2d", 0.5, 0, 0.5], ["Sc", "4i", 0, 0, 0.3314], ["Sc", "4j", 0.5, 0, 0.1589], ["In", "4h", 0, 0.2244, 0.5], ["In", "8l", 0, 0.2628, 0.1745]]}}, "notes_on_the_results": {"notes": ["No lower state came from starting with parallel or opposed spins."]}, "run_times": {"relaxation_and_ground_state": ["The learned potential PET-MAD, first guess at the structure, which DFT may not use (12 atoms): 18 s on 4 vCPUs (Intel Xeon).", "r²SCAN single point, 10 runs (12 atoms): from 15 s (135 k-points, light settings) to 56 s (135 k-points, spin-polarised, light settings) on 4 vCPUs (AMD EPYC), summing to 6.1 min.", "r²SCAN single point (12 atoms, 320 k-points): 12 s on 16 vCPUs (AMD EPYC).", "r²SCAN relaxation (12 atoms, 135 k-points, 5 steps): 14 s on 16 vCPUs (AMD EPYC).", "r²SCAN single point with band energies (12 atoms, 160 k-points, bands at 162 k-points): 20 s on 16 vCPUs (AMD EPYC).", "Together these used 38 vCPU-minutes."]}}